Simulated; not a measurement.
{"title": "an adsorbed CuI taking I from the terrace, and leaving as CuI₂, on Cu(111) with 1 I on the cell's terrace", "sort": "a metal adatom's uptake of a ligand, and its desorption", "process": "chemical etching, by neutral molecules or atoms in a vacuum, with no ions, light or solvent", "equation": "*CuI + *I → CuI₂(g)", "notation": "A star marks an atom or group that is bound to the metal, and (g) one molecule in the gas. The adatom is written with every ligand that touches it, whether or not that also touches the terrace.", "surface": "Cu(111), with one Cu adatom as *CuI, and 1 further I on the terrace in each cell (1.1 per nm²). A learned potential relaxed 240 arrangements, and DFT 3 of the lowest that have just those ligands on the adatom, a further I near it and a whole terrace. The lowest that kept those ligands and the terrace in DFT is used, and another form may be lower.", "series": [{"series": "A metal's adatom takes a ligand from the terrace and desorbs (the element that it takes: I; the atoms of that element that it already has: 1; its other ligands, which are O atoms: 0; the atoms of that element on the cell's terrace: 1)", "what_changes": "the metal and its face", "here": "Cu on Cu(111)"}, {"series": "A metal's adatom takes a ligand from the terrace and desorbs (the metal and its face: Cu on Cu(111); the atoms of that element that it already has: 1; its other ligands, which are O atoms: 0; the atoms of that element on the cell's terrace: 1)", "what_changes": "the element that it takes", "here": "I"}, {"series": "A metal's adatom takes a ligand from the terrace and desorbs (the metal and its face: Cu on Cu(111); the element that it takes: I; its other ligands, which are O atoms: 0; the atoms of that element on the cell's terrace: 1)", "what_changes": "the atoms of that element that it already has", "here": 1}, {"series": "A metal's adatom takes a ligand from the terrace and desorbs (the metal and its face: Cu on Cu(111); the element that it takes: I; the atoms of that element that it already has: 1; its other ligands, which are O atoms: 0)", "what_changes": "the atoms of that element on the cell's terrace", "here": 1}], "method": {"slab": "The slab was cut from the bulk crystal, with 4 atomic layers. The lowest 2 are held at the bulk's places. For this record DFT relaxed all but the 32 held atoms of the slab's 67 (Cu₆₅I₂), in a periodic cell of 10.07 by 10.07 Å at 120° (0.88 nm²) that is 22.5 Å high.", "dft": "Plane-wave PAW DFT, with a cutoff of 510 eV (around which the plane waves fade out), a 4×4 mesh of k-points shifted from Γ by 0.5 and 0.5 of a step, Gaussian smearing of 0.2 eV and a dipole correction. Each gas is one molecule in a box, at the same cutoff. Structures were converged on r²SCAN+rVV10's own forces, to 0.03 eV/Å unless a doubt says otherwise, by our optimiser, in which a learned potential only chooses the next point. Each energy is then a single point with a search for lower electronic states, magnetic ones included. The values in rev-vdW-DF2 and RPBE are such single points on r²SCAN+rVV10's structures, and not those methods' own minima or saddles. RPBE has no dispersion term, so can put a state that dispersion binds, as it does a large adsorbed molecule, far too high.", "search": "Paths were searched with the potential PET-MAD (PET-MAD-S 1.6, learned from r²SCAN without spin), with D3(BJ) added. From 2 choices of reacting atoms it relaxed 95 poses with the bonds half made, tried to climb from 2 of them to saddles, and drove the bonds from 10 other starts, and found 10 paths, repeats included. The choices were of these sorts: with I pulled along the terrace; with I pulled off the terrace. 4 of the lowest paths were then tried in DFT. The record gives the lowest, preferring those without side reactions. Each saddle has a negative curvature in DFT, and was followed down on both sides. A lower path, or another reaction altogether, may exist. Beside those counts, a second search from 22 new starts, with another learned potential, offered DFT two further paths. Lastly, a learned potential tried 246 hops, turns and uptakes, in search of a lower route, with any minima that the terrace's symmetry or an exchange of like atoms relates taken as one. That gave none.", "zero_point_terms": "They are harmonic, from the vibrations of 8 atoms at and around the reacting bonds, with all the others held.", "warnings": "The optimiser's points go through the program's interface for dynamics, which can warn of a trajectory's energy whenever the search jumps to an unrelated structure. A real change of electronic state at a given structure shows against its single point, and is then listed as a doubt."}, "known_errors": ["This sort of step hasn't been checked against measurements. In a related check of 14 measured bonds of H, O, Cl and I atoms to metals, r²SCAN+rVV10 overbound by a mean 12% (28% in the four with a halogen), where RPBE erred by 5%.", "In 25 such steps whose site and path were searched again, from other seeds and harder, the barrier moved by a mean 0.09 eV (16%). It fell by 0.1 to 0.2 eV in four, and rose by 0.1 to 0.5 eV in six. ", "Energies are electronic ones, extrapolated to no smearing, with no zero-point, thermal or entropy terms and no spin–orbit coupling. They hold for this slab and coverage, and the slab's size wasn't varied for this case.", "The adatom stands for one that a step edge, an ion or earlier etching has supplied, and the cost of making it isn't included. Real metals often etch through a thicker reacted layer, or as dimers and trimers, which weren't calculated."], "doubts": ["The leaving molecule has an open shell, for which semilocal DFT without spin–orbit coupling is less sure. That bears only on the energies to the gas."], "reacting_bonds": {"mechanism_searched": "The adatom binds one more I, which may also stay bound to the terrace. The path ends at the adsorbed CuI₂, if that has a minimum, and the desorption is then given only as an energy.", "bonds_to_form": ["Cu65–I67"], "bonds_free_to_break_or_stay": ["Cu63–I67", "Cu59–I67", "Cu58–I67"]}, "outcome": "One saddle was found on the path. The step's largest rise is from the path's end to the products apart. At the path's end the new ligand is on 3 terrace atoms.", "values": [{"quantity": "barrier", "definition": "The energy of the saddle less that of the surface before the step.", "eV": {"r²SCAN+rVV10": 0.08, "rev-vdW-DF2": 0.08, "RPBE": 0.07}, "agreement": "The slab's 2 methods with dispersion span 0.00 eV.", "zero_point_term_to_add_eV": {"r²SCAN+rVV10": -0.01}}, {"quantity": "reverse barrier", "definition": "The energy of the saddle less that of the path's end.", "eV": {"r²SCAN+rVV10": 0.25, "rev-vdW-DF2": 0.24, "RPBE": 0.25}, "agreement": "The slab's 2 methods with dispersion span 0.01 eV, or 4% of r²SCAN+rVV10's value.", "zero_point_term_to_add_eV": {"r²SCAN+rVV10": -0.01}}, {"quantity": "largest rise", "definition": "Each method's own largest rise from one state to a later one, between the reactants and the products, among the states that it calculated. In r²SCAN+rVV10 it's from the path's end to the products apart.", "eV": {"r²SCAN+rVV10": 3.95, "rev-vdW-DF2": 3.31, "RPBE": 1.94}, "agreement": "The slab's 2 methods with dispersion span 0.64 eV, or 16% of r²SCAN+rVV10's value.", "zero_point_term_to_add_eV": {"r²SCAN+rVV10": -0.01}}, {"quantity": "reaction energy", "definition": "The energy of the products apart less that of the surface before the step. It's negative where the step releases energy. The surface after was relaxed from this path's end, and may not be in its lowest form.", "eV": {"r²SCAN+rVV10": 3.78, "rev-vdW-DF2": 3.14, "RPBE": 1.75}, "agreement": "The slab's 2 methods with dispersion agree on the sign, and span 0.64 eV, or 17% of r²SCAN+rVV10's value. RPBE, without dispersion, has the same sign as r²SCAN+rVV10.", "zero_point_term_to_add_eV": {"r²SCAN+rVV10": -0.01}}, {"quantity": "reaction energy before anything leaves", "definition": "The energy of the path's end less that of the surface before the step. The path's end may not be the adsorbed product's lowest form.", "eV": {"r²SCAN+rVV10": -0.17, "rev-vdW-DF2": -0.16, "RPBE": -0.19}, "agreement": "The slab's 2 methods with dispersion agree on the sign, and span 0.01 eV, or 6% of r²SCAN+rVV10's value. RPBE, without dispersion, has the same sign as r²SCAN+rVV10.", "zero_point_term_to_add_eV": {"r²SCAN+rVV10": 0.0}}, {"quantity": "desorption energy of what leaves", "definition": "The energy of the products apart less that of the path's end. It includes the surface's relaxation afterwards, and no barrier to it was searched for. The path's end may not be the adsorbed product's lowest form.", "eV": {"r²SCAN+rVV10": 3.95, "rev-vdW-DF2": 3.31, "RPBE": 1.94}, "agreement": "The slab's 2 methods with dispersion agree on the sign, and span 0.64 eV, or 16% of r²SCAN+rVV10's value. RPBE, without dispersion, has the same sign as r²SCAN+rVV10.", "zero_point_term_to_add_eV": {"r²SCAN+rVV10": -0.01}}], "rate_constants": {"about": "log₁₀ of rates in s⁻¹ over one saddle at one site, by harmonic transition-state theory. Each takes its method's energies, and r²SCAN+rVV10's quantum vibrations of the atoms that the zero-point terms cover, with those under 50 cm⁻¹ raised to that. The spread is that of the methods with dispersion. It isn't the whole error, since tunnelling, other paths, anharmonic motion and the other atoms' entropy are left out. None is given where a barrier is too low for the theory, or from a molecule that the method binds by under 3kT. They haven't been checked against measurements, and aren't rates of growth or etching.", "tables": [{"of": "From the surface before the step over the saddle. The products lie above this saddle, so the whole step can be far slower.", "rates": [{"celsius": 25, "log10_per_second": {"r²SCAN+rVV10": 11.1, "rev-vdW-DF2": 11.1, "RPBE": 11.3}, "spread_in_decades": 0.0}, {"celsius": 250, "log10_per_second": {"r²SCAN+rVV10": 11.7, "rev-vdW-DF2": 11.7, "RPBE": 11.8}, "spread_in_decades": 0.0}, {"celsius": 600, "log10_per_second": {"r²SCAN+rVV10": 12.0, "rev-vdW-DF2": 12.0, "RPBE": 12.1}, "spread_in_decades": 0.0}]}, {"of": "Backwards from the path's end over the saddle.", "rates": [{"celsius": 25, "log10_per_second": {"r²SCAN+rVV10": 8.3, "rev-vdW-DF2": 8.5, "RPBE": 8.3}, "spread_in_decades": 0.2}, {"celsius": 250, "log10_per_second": {"r²SCAN+rVV10": 10.1, "rev-vdW-DF2": 10.2, "RPBE": 10.1}, "spread_in_decades": 0.1}, {"celsius": 600, "log10_per_second": {"r²SCAN+rVV10": 11.1, "rev-vdW-DF2": 11.1, "RPBE": 11.1}, "spread_in_decades": 0.0}]}]}, "notes": ["A separate search found no form of the adsorbed product that lies more than 0.05 eV below the path's end in r²SCAN+rVV10.", "rev-vdW-DF2's values are less sure, since the program warned of the leaving gas (fractionally occupied shell)."], "states": {"about": "All of these are r²SCAN+rVV10's, unless a key names another method. An atom's number is its place in the cell, and a bonded neighbour is any atom within about 1.3 times the sum of the covalent radii, which at a saddle can be a mere contact. Energies count from the surface before the step, with any arriving gas far away. An imaginary wavenumber is from DFT's curvature along a direction that the optimiser's model gave, so its size is a lower limit. Atoms' moments are Hirshfeld's. Where a molecule has no bound empty level, its LUMO is a state of its box. A d band's centre is taken from 10 eV below the Fermi level to 5 eV above. The dipole is the whole cell's, and is positive where its positive end is on top.", "in_order": [{"state": "the surface before the step", "is": "a minimum", "energy_eV": 0.0, "lengths_Å": {"Cu65–I67": 4.41, "Cu63–I67": 2.68, "Cu59–I67": 2.66, "Cu58–I67": 2.65}, "bonded_neighbours_Å": {"Cu58": "9 Cu at 2.48 to 2.60, I67 2.65", "Cu59": "9 Cu at 2.48 to 2.59, I67 2.66", "Cu63": "9 Cu at 2.47 to 2.60, I67 2.68", "Cu65": "Cu51 2.34, Cu56 2.38, Cu52 2.39, I66 2.58", "I67": "Cu58 2.65, Cu59 2.66, Cu63 2.68"}, "bader_charges_e": {"Cu58": 0.06, "Cu59": 0.06, "Cu63": 0.08, "Cu65": 0.16, "I67": -0.32}, "work_function_eV": 4.59, "d_band_centres_from_the_fermi_level_eV": {"Cu58": -2.85, "Cu59": -2.83, "Cu63": -2.8, "Cu65": -2.32}, "dipole_e_Å": 0.18}, {"state": "the path's start", "is": "a minimum", "energy_eV": 0.0, "lengths_Å": {"Cu65–I67": 4.4, "Cu63–I67": 2.68, "Cu59–I67": 2.66, "Cu58–I67": 2.65}}, {"state": "the saddle", "is": "a saddle", "energy_eV": 0.08, "lengths_Å": {"Cu65–I67": 3.45, "Cu63–I67": 2.68, "Cu59–I67": 2.7, "Cu58–I67": 2.68}, "angles_deg": {"Cu63–I67–Cu65": 48, "Cu59–I67–Cu65": 100, "Cu58–I67–Cu65": 99}, "imaginary_wavenumber_per_cm": 42, "bonded_neighbours_Å": {"Cu58": "9 Cu at 2.50 to 2.61, I67 2.68", "Cu59": "9 Cu at 2.49 to 2.58, I67 2.70", "Cu63": "10 Cu at 2.48 to 2.61, I67 2.68", "Cu65": "Cu51 2.30, Cu52 2.37, Cu63 2.58, I66 2.60", "I67": "Cu58 2.68, Cu63 2.68, Cu59 2.70"}, "bader_charges_e": {"Cu58": 0.06, "Cu59": 0.06, "Cu63": 0.06, "Cu65": 0.19, "I67": -0.33}, "work_function_eV": 4.57, "dipole_e_Å": 0.19, "other_bonds_since_the_reactants": "Cu56–Cu65 parted"}, {"state": "the path's end", "is": "a minimum", "energy_eV": -0.17, "lengths_Å": {"Cu65–I67": 2.52, "Cu63–I67": 2.92, "Cu59–I67": 2.91, "Cu58–I67": 2.76}, "bonded_neighbours_Å": {"Cu58": "9 Cu at 2.51 to 2.57, I67 2.76", "Cu59": "9 Cu at 2.50 to 2.55, I67 2.91", "Cu63": "10 Cu at 2.43 to 2.58, I67 2.92", "Cu65": "Cu63 2.43, Cu51 2.44, Cu62 2.47, I67 2.52, I66 2.52", "I67": "Cu65 2.52, Cu58 2.76, Cu59 2.91, Cu63 2.92"}, "bader_charges_e": {"Cu58": 0.06, "Cu59": 0.03, "Cu63": 0.01, "Cu65": 0.27, "I67": -0.3}, "work_function_eV": 4.56, "dipole_e_Å": 0.19, "other_bonds_since_the_reactants": "Cu62–Cu65 and Cu63–Cu65 formed, and Cu52–Cu65 and Cu56–Cu65 parted"}, {"state": "the surface after the step", "is": "a minimum", "bonded_neighbours_Å": {"Cu58": "9 Cu at 2.50 to 2.52", "Cu59": "9 Cu at 2.50 to 2.52", "Cu63": "9 Cu at 2.50 to 2.52"}, "bader_charges_e": {"Cu58": -0.03, "Cu59": -0.03, "Cu63": -0.03}, "work_function_eV": 4.93, "dipole_e_Å": 0.0}, {"state": "the leaving gas", "is": "a molecule of CuI₂", "lengths_Å": {"Cu65–I67": 2.35}, "bonded_neighbours_Å": {"Cu65": "I67 2.35, I66 2.35", "I67": "Cu65 2.35"}, "bader_charges_e": {"Cu65": 0.49, "I67": -0.25}, "moments_muB": {"molecule": 1.0, "I66": 0.34, "I67": 0.34, "Cu65": 0.33}, "homo_lumo_gap_eV": {"r²SCAN+rVV10": 0.25}}]}, "structures": {"about": "Positions in Å of the reacting groups and the atoms that hold them, with the vacuum along +z. The minima and saddles are r²SCAN+rVV10's. The slab is periodic in its plane, so two bonded atoms may be printed a cell apart.", "the path's start": "Cu50 3.77 -0.74 12.20; Cu51 2.49 1.42 12.05; Cu52 1.25 3.67 12.15; Cu55 5.03 1.47 12.19; Cu56 3.78 3.67 12.10; Cu58 -1.26 -0.77 12.19; Cu59 -2.54 1.48 12.17; Cu62 1.25 -0.76 12.10; Cu63 0.03 1.49 12.20; Cu65 2.56 2.78 13.95; I66 3.99 0.76 14.62; I67 -1.30 0.71 14.39", "the saddle": "Cu50 3.77 -0.75 12.20; Cu51 2.54 1.42 12.00; Cu52 1.23 3.70 12.12; Cu55 5.04 1.46 12.18; Cu56 3.73 3.64 12.16; Cu58 -1.25 -0.75 12.19; Cu59 -2.53 1.48 12.18; Cu62 1.26 -0.76 12.10; Cu63 0.06 1.51 12.23; Cu65 1.77 2.33 13.97; I66 3.76 0.77 14.58; I67 -1.24 0.72 14.43", "the path's end": "Cu50 3.77 -0.75 12.20; Cu51 2.52 1.49 12.11; Cu52 1.25 3.64 12.14; Cu55 5.03 1.47 12.18; Cu56 3.77 3.66 12.12; Cu58 -1.27 -0.75 12.20; Cu59 -2.54 1.47 12.18; Cu62 1.25 -0.76 12.08; Cu63 -0.02 1.49 12.11; Cu65 1.24 0.74 14.05; I66 3.70 0.59 14.61; I67 -1.21 0.59 14.61"}, "run_times": ["search for an adatom's site with the learned potential PET-MAD and D3(BJ), 2 runs (67 atoms): 289 to 343 s each on 16 vCPUs (AMD EPYC).", "r²SCAN+rVV10 relaxation, with the learned potential PET-MAD choosing the steps, 8 runs (64 to 67 atoms): 77 to 236 s each on 16 vCPUs (AMD EPYC, Intel Xeon).", "r²SCAN+rVV10 single point, with a search for lower electronic states, 11 runs (64 to 67 atoms): 440 to 735 s each on 16 vCPUs (AMD EPYC, Intel Xeon).", "r²SCAN+rVV10 relaxations of a molecule in the DFT code, from several shapes and spins (3 atoms): 856 s on 8 vCPUs (AMD EPYC).", "search for the step's paths with the learned potential PET-MAD and D3(BJ) (67 atoms): 668 s on 16 vCPUs (AMD EPYC).", "starts for a second search with the learned potential PET-MAD and D3(BJ) (67 atoms): 419 s on 8 vCPUs (AMD EPYC).", "searches for saddles and their ends with a learned potential, and not DFT, 6 runs (67 atoms): 7 to 37 s each on one shared H100.", "single points on a second search's paths with the learned potential PET-MAD and D3(BJ) (67 atoms): 36 s on 4 vCPUs (AMD EPYC).", "r²SCAN+rVV10 search for saddles and their ends in the DFT code, with the learned potential PET-MAD choosing the steps (67 atoms): 2,454 s on 16 vCPUs (AMD EPYC).", "r²SCAN+rVV10 relaxation of a molecule in the DFT code, with the learned potential PET-MAD choosing the steps, 2 runs (3 atoms): 140 to 202 s each on 8 vCPUs (AMD EPYC).", "r²SCAN+rVV10 single point of a molecule in the DFT code, with a search for lower electronic states, 2 runs (3 atoms): 117 to 118 s each on 8 vCPUs (AMD EPYC).", "rev-vdW-DF2 single point of a molecule in the DFT code, with a search for lower electronic states (3 atoms): 54 s on 8 vCPUs (Intel Xeon).", "RPBE single point of a molecule in the DFT code, with a search for lower electronic states (3 atoms): 47 s on 8 vCPUs (AMD EPYC).", "rev-vdW-DF2 single point, with a search for lower electronic states, 2 runs (67 atoms): 305 to 345 s each on 16 vCPUs (AMD EPYC, Intel Xeon).", "RPBE single point, with a search for lower electronic states, 2 runs (67 atoms): 220 to 244 s each on 16 vCPUs (AMD EPYC).", "rev-vdW-DF2 single points on 3 structures in the DFT code, with a search for lower electronic states (67 atoms): 662 s on 16 vCPUs (AMD EPYC).", "RPBE single points on 3 structures in the DFT code, with a search for lower electronic states (67 atoms): 798 s on 16 vCPUs (AMD EPYC).", "r²SCAN+rVV10 force constants by finite differences in the DFT code, 4 runs (64 to 67 atoms): 569 to 1,317 s each on 16 vCPUs (AMD EPYC, Intel Xeon).", "r²SCAN+rVV10 force constants by finite differences in the DFT code (3 atoms): 153 s on 8 vCPUs (AMD EPYC).", "relaxations with a learned potential, and not DFT (67 atoms): 1 s on one shared H100."]}